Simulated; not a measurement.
{"formula": "K5AmO5", "space_group": "C2/m", "property": "electric field gradients and quadrupole couplings", "method": {"name": "r²SCAN", "program": "dft", "known_error": "In our tests on 74 crystals, none a known magnet or with a U, 83 quadrupole couplings lay typically 10% from the measured ones, but small ones can be far off, and in four salts with nearly degenerate d orbitals Fe's Mössbauer splittings were mostly 1.6 to 3 times too large."}, "notes": ["The gradients are for atoms at rest. Vzz is the tensor's principal value of largest size. A coupling is the size of eQVzz/h, for the isotope's tabulated quadrupole moment Q (Stone, IAEA, INDC(NDS)-0833, 2021). A site's number counts its element's sites in the structure's order.", "Spin–orbit coupling is left out, which can move the gradients at and beside Am. In our tests it moved some heavy elements' by next to nothing, and Bi's in Bi₂Se₃ by over half.", "The gradients are those of the magnetic state, whose order, uneven filling of the orbitals or slight distortion can give a site a gradient or an asymmetry that the structure's symmetry forbids. Where it makes a site's atoms differ, the largest is given. An NQR line leaves out the hyperfine field of that order, which would split it.", "The remaining notes are on the crystal's structure and ground state.", "Nearly all the compounds of Am from which the hull is built are copies of like elements' compounds, so a missing competing phase is likelier than usual.", "A partly filled 5f shell has several states in r²SCAN, and a calculation can end in one that is up to 0.1 eV per atom above the lowest, with another gap and another ranking of the magnetic orders. In our tests against measurement, r²SCAN bound trivalent americium too weakly, by about 0.8 eV for each Am atom, and tetravalent by 0.4. So it can make americium divalent where it really isn't.", "r²SCAN puts the filled 5f levels of americium too high and the empty ones too low, so the real gap may be much wider than r²SCAN's, as it was by 1.5 to 2 eV in our tests of three dioxides.", "r²SCAN can choose the wrong magnetic order, or give one to a crystal that really has none."], "caution": "Some of these results are doubtful; see the notes after them.", "values": {"sites": {"K1": {"Vzz_1e21_V_per_m2": 9.19, "asymmetry": 0.87, "Vzz_axis": "along b", "isotope": "39K", "quadrupole_coupling_size_MHz": 13.4, "highest_NQR_line_MHz": 7.49}, "K2": {"Vzz_1e21_V_per_m2": 4.65, "asymmetry": 0.6, "Vzz_axis": "at 82° to its shortest bond (to O)", "isotope": "39K", "quadrupole_coupling_size_MHz": 6.79, "highest_NQR_line_MHz": 3.59}, "K3": {"Vzz_1e21_V_per_m2": 5.75, "asymmetry": 0.02, "Vzz_axis": "at 88° to its shortest bond (to O)", "isotope": "39K", "quadrupole_coupling_size_MHz": 8.38, "highest_NQR_line_MHz": 4.19}, "Am": {"Vzz_1e21_V_per_m2": null}, "O1": {"Vzz_1e21_V_per_m2": 6.81, "asymmetry": 0.18, "isotope": "17O", "quadrupole_coupling_size_MHz": 4.22, "highest_NQR_line_MHz": 1.26}, "O2": {"Vzz_1e21_V_per_m2": 4.98, "asymmetry": 0.38, "isotope": "17O", "quadrupole_coupling_size_MHz": 3.08, "highest_NQR_line_MHz": 0.9}, "O3": {"Vzz_1e21_V_per_m2": 5.04, "asymmetry": 0.31, "isotope": "17O", "quadrupole_coupling_size_MHz": 3.12, "highest_NQR_line_MHz": 0.919}}}, "structure": {"cell": {"a": 12.193, "b": 4.999, "c": 7.247, "beta": 109.66}, "sites": [["K", "2a", 0, 0, 0], ["K", "4i", 0.3049, 0, 0.1903], ["K", "4i", 0.3272, 0, 0.6569], ["Am", "2c", 0, 0, 0.5], ["O", "2d", 0, 0.5, 0.5], ["O", "4i", 0.1261, 0, 0.3654], ["O", "4i", 0.1326, 0, 0.7793]], "relaxed_in": "r²SCAN", "starting_structure": "a guess, made by putting other elements into a known structure and scaling its cell"}, "ground_state": {"method": "r²SCAN", "program": "dft", "energy_above_hull_meV_per_atom": 13, "magnetic_order": "antiferromagnetic"}, "notes_on_the_results": {"notes": ["In 10²¹ V/m², Vzz comes out as +47.8 (asymmetry 0.05) at Am. That isn't given as a value, since the f shell may be partly filled, and this calculation can't be relied on for which of its orbitals are filled.", "Where the asymmetry is near 1, Vzz's sign and axis say little.", "The remaining notes are on the crystal's structure and ground state.", "The ground state's moments on americium are the spins alone, without the orbital moments that spin–orbit coupling brings. The real moments on americium, and their order, may be quite different, or they may vanish."]}, "run_times": {"this_property": ["r²SCAN single point with electric field gradients (22 atoms, 120 k-points, spin-polarised): 56 s on 16 vCPUs (Intel Xeon)."]}}